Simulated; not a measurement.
{"formula": "Cs2LiMoF6", "space_group": "Fm-3m", "property": "band gap", "method": {"name": "HSE06, without phonons or spin–orbit coupling", "program": "dft", "known_error": "In our one test on a magnet of a 4d or 5d metal HSE06's gap was about 2 eV wider than the measured one, and in 44 magnetic insulators of 3d metals it missed by 0.7 eV on average."}, "notes": ["Whether the gap is direct is judged in the zone of the magnetic cell, which is twice as large as the crystal's primitive cell and folds its bands.", "Excitations within a partly filled d shell can absorb light far below this gap.", "An atomic sphere holds only a third to three quarters of a 4d or 5d ion's spin.", "The remaining notes are on the crystal's structure and ground state.", "The gap in r²SCAN+U may be too narrow, but a U on Mo or W can also open a gap in a crystal that is really a metal.", "r²SCAN+U can choose the wrong magnetic order, or give one to a crystal that really has none."], "caution": "The crystal's structure or ground state is in some doubt; see the notes after the results.", "values": {"band_gap_eV": 4.51, "gap_type": "indirect", "least_direct_gap_eV": 4.59, "sizes_of_the_largest_moments_within_atomic_spheres_μB": {"Mo": 1.77}}, "structure": {"cell": {"a": 8.653}, "sites": [["Cs", "8c", 0.25, 0.25, 0.25], ["Li", "4a", 0, 0, 0], ["Mo", "4b", 0.5, 0.5, 0.5], ["F", "24e", 0.2588, 0, 0]], "relaxed_in": "r²SCAN+U (U = 2.7 eV on Mo)", "starting_structure": "a calculated one from the Alexandria database"}, "ground_state": {"method": "r²SCAN+U", "program": "dft", "energy_above_hull_meV_per_atom": 3, "band_gap_eV": 4.97, "magnetic_order": "antiferromagnetic", "kind_of_order_is_decided_in_this_method": false}, "notes_on_the_results": {"notes": ["The remaining notes are on the crystal's structure and ground state.", "The magnetic order is undecided, since the lowest states are too close to rank with confidence."]}, "run_times": {"this_property": ["HSE06 single point with band energies (20 atoms, 3×3×3 k-mesh, bands at 8 k-points, spin-polarised): 51 s on 16 vCPUs (Intel Xeon).", "PBEsol+U single point (20 atoms, 8 k-points, spin-polarised): 9 s on 4 vCPUs (Intel Xeon).", "HSE06 single point (20 atoms, 3×3×3 k-mesh, spin-polarised): 21 s on 16 vCPUs (Intel Xeon).", "Together these used 20 vCPU-minutes."]}}